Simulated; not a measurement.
{"formula": "GaAl3N4", "space_group": "P-43m", "property": "quasiparticle band gap", "method": {"name": "G₀W₀ from r²SCAN, without phonons or spin–orbit coupling, but for the values that name the coupling", "program": "dft", "known_error": "In our tests on 44 semiconductors without heavy atoms, none an oxide, G₀W₀ from r²SCAN missed the measured band gap by 0.15 eV on average, and was more often too wide."}, "notes": ["For the gap with spin–orbit coupling, each band edge is moved as the coupling moves it in r²SCAN.", "Excitons absorb light below this gap: by some tens of meV in a covalent semiconductor, by up to several tenths of an eV in an oxide, and by 1 to 4 eV where molecular ions or separate groups, such as NO₂⁻ or VO₄³⁻, hold them.", "The DFT code gives the quasiparticle levels, and our own scripts extrapolate them in plane waves and k-points and interpolate them onto a denser mesh of k-points.", "Coordinates of k are in the reciprocal axes of the conventional cell."], "caution": "Some of these results are doubtful; see the notes after them.", "values": {"band_gap_eV": 5.31, "gap_type": "direct, or nearly so", "valence_top_at": "Γ", "conduction_bottom_at": "Γ", "least_direct_gap_eV": 5.31, "numerical_error_eV": 0.07, "quasiparticle_weight_at_valence_top": 0.79, "quasiparticle_weight_at_conduction_bottom": 0.84, "gap_between_the_same_states_in_r²SCAN_eV": 4.01, "gap_between_the_same_states_with_bare_exchange_eV": 11.6, "band_gap_with_spin_orbit_eV": 5.29, "least_direct_gap_with_spin_orbit_eV": 5.29}, "measured": ["Measured on Al0.75Ga0.25N (alloy, wurtzite, P63mc): band gap 5.25 eV (film, 300 K, deep-UV photoluminescence).", "Measured on Al3GaN4 (alloy, P63mc): band gap 5.2 eV (film, doped, 295 K, photoluminescence)."], "structure": {"cell": {"a": 4.401}, "sites": [["Ga", "1a", 0, 0, 0], ["Al", "3c", 0, 0.5, 0.5], ["N", "4e", 0.2555, 0.2555, 0.2555]], "relaxed_in": "r²SCAN", "starting_structure": "a calculated one from the Open Quantum Materials Database"}, "ground_state": {"method": "r²SCAN", "program": "dft", "energy_above_hull_meV_per_atom": 20, "band_gap_eV": 4.0, "magnetic_order": "none"}, "notes_on_the_results": {"notes": ["Other k-points, in another valley or along a flat band, lie so near an edge in energy that whether the gap is direct is too close to tell. Taken at face value, the valence band is about as high at a point near k = (0.14, 0.14, 0) as at Γ.", "On 128 k-points, with the screening and the empty bands cut off at 100 eV, G₀W₀'s gap is an unconverged 4.79 eV. Extrapolating the mesh, from 32 and 128 points, changes that by 0.00 eV. Extrapolating the basis, by runs with harder PAW files and cutoffs of up to 400 eV on a coarser mesh, and by a remainder that is fitted to higher cutoffs in small cells, changes it by +0.52 eV. The numerical error is about ±0.07 eV, mostly from the basis.", "Spin–orbit coupling changes r²SCAN's gap by under 0.02 eV.", "The remaining notes are on the crystal's structure and ground state.", "Another structure of this formula, one from Alexandria in space group Pmn2_1, lies 18 meV per atom below the crystal."]}, "run_times": {"this_property": ["G₀W₀@r²SCAN quasiparticle energies with their ground state, 6 runs (8 atoms): from 7 s (4 k-points, 215 bands, 100 eV screening cutoff) to 37 s (4 k-points, 1,586 bands, 400 eV screening cutoff) on 4 vCPUs (AMD EPYC), summing to 2.0 min.", "r²SCAN single point with band energies, 2 runs (8 atoms, 5×5×5 k-mesh): 3 s (bands at 1 k-point) and 8 s (bands at 10 k-points) on 4 vCPUs (AMD EPYC).", "r²SCAN+SOC single point with band energies (8 atoms, 5×5×5 k-mesh, with a search for the band edges over many further k-points): 11 s on 16 vCPUs (AMD EPYC).", "Together these used 12 vCPU-minutes."]}}